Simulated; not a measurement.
{"formula": "Li2CaMoCl8", "space_group": "P-1", "property": "magnetic ground state among collinear orders", "method": {"name": "r²SCAN+U+rVV10 (U = 2.7 eV on Mo)", "program": "dft", "known_error": "On oxides and halides with a U in our tests, it told rightly whether a magnet has a net moment or is an antiferromagnet in 158 of 184, missed measured ordered moments by 0.3 μB on average, and gave an order to 10 of 11 that really have none. Its competing phases and elements may have used any of our builds. Put on one zero, their energies agreed within 0.13 meV per atom in nine of ten, but about one magnetic run in fifty ended in another state."}, "notes": ["The moments are spins alone, and a site's is that within a sphere whose radius is about 0.4 of its atom's shortest bond. That holds only a third to three quarters of a 4d or 5d ion's spin."], "caution": "Some of these results are doubtful; see the notes after them.", "values": {"magnetic_order": "antiferromagnetic", "kind_of_order_is_decided_in_this_method": false, "net_moment_μB_per_formula_unit": 0.0, "site_moments_μB": {"Mo": [1.45, -1.45]}, "list_of_orders": [{"order": "the ground state's order (spins opposed in none of the Mo–Mo pairs at 6.23 Å, none at 6.33 Å and all at 7.81 Å)", "energy_meV_per_magnetic_atom": -0.4}, {"order": "parallel spins", "energy_meV_per_magnetic_atom": 0}, {"order": "spins opposed in none of the Mo–Mo pairs at 6.23 Å, all at 6.33 Å and all at 7.81 Å", "energy_meV_per_magnetic_atom": 1.0}, {"order": "spins opposed in none of the Mo–Mo pairs at 6.23 Å, all at 6.33 Å and half at 7.81 Å", "energy_meV_per_magnetic_atom": 1.2}, {"order": "spins opposed in all of the Mo–Mo pairs at 6.23 Å, none at 6.33 Å and all at 7.81 Å", "energy_meV_per_magnetic_atom": 1.5}]}, "structure": {"cell": {"a": 6.226, "b": 6.332, "c": 7.81, "alpha": 71.91, "beta": 89.01, "gamma": 78.59}, "sites": [["Li", "2i", 0.4545, 0.3474, 0.1854], ["Ca", "1a", 0, 0, 0], ["Mo", "1b", 0, 0, 0.5], ["Cl", "2i", 0.0893, 0.2586, 0.2114], ["Cl", "2i", 0.1222, 0.2242, 0.6586], ["Cl", "2i", 0.3569, 0.7755, 0.5277], ["Cl", "2i", 0.401, 0.7398, 0.0665]], "relaxed_in": "r²SCAN+U+rVV10 (U = 2.7 eV on Mo)", "starting_structure": "a calculated one from the Alexandria database"}, "ground_state": {"method": "r²SCAN+U+rVV10", "program": "dft", "energy_above_hull_meV_per_atom": 40}, "notes_on_the_results": {"notes": ["By their coarse meshes of k-points, the list's energies can be several meV off.", "The magnetic order is undecided, since the lowest states are too close to rank with confidence. One of them has a net moment of 2.0 μB per formula unit, and the values are for another. Spins are parallel out to 6.33 Å, and opposed in all of the Mo–Mo pairs at 7.81 Å and in none at 7.95 Å. The spins form alternating (001) layers, 7.4 Å apart. With its spins parallel, the net moment is 2.00 μB per formula unit, which counts the spin outside the spheres too.", "This is the lowest state found from ten collinear starts. The list's distances and energies, per Mo, are from rougher runs with fewer k-points, on the structure relaxed from parallel spins. With the full k-points, and relaxed only where that promised a gain, this state lies 0.4 meV per Mo below parallel spins. Relaxing this order promised next to no gain, so its structure is the one to which the parallel start relaxed. The gap depends on the order: in r²SCAN+U+rVV10 and on the same k-points, another state, with a net moment of 2.0 μB per formula unit, has a gap that is 0.07 eV narrower. In the rougher runs, an opposed order at +1.5 meV per Mo has a gap in r²SCAN+U+rVV10 that is 0.14 eV wider than parallel spins'. The list leaves out further states, from +1.4 up.", "The electrons with a U may settle in several states, and this is the lowest that a search found in this cell.", "The gap in r²SCAN+U+rVV10 may be too narrow, but a U on Mo or W can also open a gap in a crystal that is really a metal."]}}